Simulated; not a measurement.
{"formula": "MgAg6Au", "space_group": "P4/mmm", "property": "plasma frequency and Fermi velocity", "method": {"name": "r²SCAN", "program": "The DFT code and BoltzTraP2 26.3.1", "known_error": "In our tests on 28 metals, its plasma frequencies missed the measured ones by 13% in the median and were mostly too high, most of all in the magnets Fe and FeSn, at 1.7 and 2.6 times the measured."}, "notes": ["BoltzTraP2 interpolated the bands from 6511 irreducible k-points. The sums over the Fermi surface are at 300 K, without spin–orbit coupling. The plasma frequency is Drude's, unscreened. All electrons are taken to have one mean free path λ, which isn't calculated. Correlations that make electrons heavier are left out."], "values": {"plasma_frequency_eV": 7.47, "rms_fermi_velocity_1e5_m_per_s": 11.8, "resistivity_times_mean_free_path_1e-16_ohm_m2": 10.7, "lowest_plasma_frequency_eV": 7.12, "highest_plasma_frequency_eV": 7.63, "resistivity_times_mean_free_path_along_best_axis_1e-16_ohm_m2": 10.2, "resistivity_times_mean_free_path_along_worst_axis_1e-16_ohm_m2": 11.9}, "structure": {"cell": {"a": 5.862, "c": 4.046}, "sites": [["Mg", "1a", 0, 0, 0], ["Ag", "2f", 0, 0.5, 0], ["Ag", "4k", 0.2487, 0.2487, 0.5], ["Au", "1c", 0.5, 0.5, 0]], "relaxed_in": "r²SCAN", "starting_structure": "a calculated one from the Alexandria database"}, "ground_state": {"method": "r²SCAN", "program": "dft", "energy_above_hull_meV_per_atom": 64, "magnetic_order": "none"}, "notes_on_the_results": {"notes": ["The plasma frequency is 7.63 eV in the ab plane and 7.12 along c, with a root mean square of 7.47. On their own k-mesh, these sums have 0.27 states per eV and atom at the Fermi level.", "The resistivity times λ is 10.2 × 10⁻¹⁶ Ω m² in the ab plane and 11.9 along c, with a harmonic mean of 10.7."]}, "run_times": {"this_property": ["r²SCAN single point with band energies, 2 runs (8 atoms, 300 k-points): 14 s (bands at 64 k-points) and 23 s (bands at 150 k-points) on 4 vCPUs (AMD EPYC).", "r²SCAN single point with band energies, 17 runs (8 atoms, 300 k-points): from 10 s (bands at 357 k-points) to 21 s (bands at 930 k-points) on 16 vCPUs (AMD EPYC), summing to 4.2 min.", "BoltzTraP2, band interpolation and Boltzmann transport, 5 runs (8 atoms, 6 bands): from 10 s (150 irreducible k-points) to 60 s (2,382 irreducible k-points) on 4 vCPUs (AMD EPYC), summing to 1.8 min.", "BoltzTraP2, band interpolation and Boltzmann transport (8 atoms, 6 bands, 6,511 irreducible k-points): 4.0 min on 32 vCPUs (AMD EPYC).", "Together these used 3.4 vCPU-hours."]}}